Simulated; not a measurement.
{"formula": "CaPdP", "space_group": "Pmc2_1", "property": "relaxed structure and formation energy", "method": {"name": "r²SCAN", "program": "dft", "known_error": "On compounds other than oxides and halides in our tests, it missed measured formation enthalpies by 0.06 eV per atom and volumes by 1.6% on average. Its competing phases and elements may have used any of our builds. Put on one zero, their energies agreed within 0.13 meV per atom in nine of ten, but about one magnetic run in fifty ended in another state."}, "notes": ["A learned potential took the relaxation's first steps, and DFT finished it. No distortion of lower symmetry was looked for, except any that an order of spins or orbitals brings, so the crystal may be unstable against one.", "The hull is built from a list of measured and predicted phases of these elements, in the same method. Most of those were relaxed by a learned potential and then loosely by DFT, which in a few left the potential's cell as it was.", "In our tests the cohesive energies of 22 transition metals missed by 0.4 eV per atom on average, and a compound carries its elements' errors in proportion.", "A label such as Ca1 counts that element's sites, in the structure's order.", "The formation energy is relative to fcc Ca, fcc Pd (ferromagnetic in r²SCAN, unlike the real metal; the moments lower that metal by about 10 meV per Pd atom) and black P (measured enthalpies usually start from red P or else from white P, which lies higher)."], "caution": "Some of these results are doubtful; see the notes after them.", "values": {"formation_energy_eV_per_atom": -1.133, "energy_above_hull_meV_per_atom": 0, "cohesive_energy_eV_per_atom": 4.32, "band_gap_eV": 0.0, "states_at_fermi_level_per_eV_per_atom": 0.04, "unenhanced_sommerfeld_coefficient_mJ_per_K2_per_mol_of_atoms": 0.08, "density_g_per_cm3": 4.96, "volume_Å3_per_atom": 19.81, "magnetic_order": "none", "dimensions_of_bonding": 3, "is_polar": true, "nearest_neighbours_Å": {"Pd–P": 2.28, "Ca–P": 2.98}, "neighbours": {"Ca1": "4 P (2 at 3.00 and 2 at 3.01 Å) [CaP₄, all to one side, with angles of 80, 91 and 148°]", "Ca2": "6 P (2 at 2.98, 2 at 3.01 and 2 at 3.13 Å) [CaP₆ trigonal prism]", "Pd1": "3 P (1 at 2.28, 1 at 2.46 and 1 at 2.48 Å) and 1 Pd at 2.93 Å [PdP₃, flat, with angles of 103, 107 and 150°]", "Pd2": "3 P (1 at 2.28, 1 at 2.31 and 1 at 2.46 Å) and 1 Pd at 2.93 Å [PdP₃, flat, with angles of 101, 107 and 152°]", "P1": "3 Pd (2 at 2.46 and 1 at 2.48 Å) and 6 Ca (2 at 3.00, 2 at 3.01 and 2 at 3.13 Å)", "P2": "3 Pd (2 at 2.28 and 1 at 2.31 Å) and 4 Ca (2 at 2.98 and 2 at 3.01 Å)"}, "shortest_distances_of_other_pairs_Å": {"Ca–Pd": 3.03, "Ca–Ca": 3.61}, "lowest_mixture_of_other_formulas": [{"formula": "Ca5Pd6P6", "space_group": "Pmma", "share_of_atoms": 0.735, "formation_energy_eV_per_atom": -1.083, "structure_is_from": "the Materials Project"}, {"formula": "Ca3P2", "space_group": "C2/m", "share_of_atoms": 0.154, "formation_energy_eV_per_atom": -1.334, "structure_is_from": "OQMD"}, {"formula": "Ca2Pd6P", "space_group": "R-3m", "share_of_atoms": 0.111, "formation_energy_eV_per_atom": -0.799, "structure_is_by_analogy": true}], "energy_above_that_mixture_meV_per_atom": -42}, "structure": {"cell": {"a": 4.286, "b": 8.37, "c": 6.625}, "sites": [["Ca", "2a", 0, 0.0851, 0], ["Ca", "2a", 0, 0.3749, 0.4336], ["Pd", "2b", 0.5, 0.1571, 0.6834], ["Pd", "2b", 0.5, 0.3357, 0.0637], ["P", "2b", 0.5, 0.1198, 0.3148], ["P", "2b", 0.5, 0.4259, 0.7386]], "relaxed_in": "r²SCAN", "before_relaxation": {"source": "a calculated one from the Open Quantum Materials Database", "space_group": "Pmc2_1", "cell": {"a": 4.302, "b": 8.419, "c": 6.662}, "sites": [["Ca", "2a", 0, 0.0842, 0], ["Ca", "2a", 0, 0.3754, 0.434], ["Pd", "2b", 0.5, 0.1563, 0.6819], ["Pd", "2b", 0.5, 0.3352, 0.0649], ["P", "2b", 0.5, 0.1194, 0.3141], ["P", "2b", 0.5, 0.4258, 0.7385]]}}, "notes_on_the_results": {"notes": ["The states at the Fermi level are averaged over about 0.1 eV. Its bands overlap so little that this average may be what gives it most of them, so they and the Sommerfeld coefficient are only rough.", "Through its 4 P, Ca1 shares edges with 6 Ca and 2 Pd, and corners with 8 Ca (Ca–P–Ca 137 to 141°) and 8 Pd. Through its 6 P, Ca2 shares faces with 2 Ca, edges with 4 Ca and 6 Pd, and corners with 8 Ca (Ca–P–Ca 137 to 152°) and 6 Pd. Through its 3 P, Pd1 shares edges with 4 Ca, and corners with 8 Ca and 6 Pd (Pd–P–Pd 80 to 141°). Through its 3 P, Pd2 shares edges with 4 Ca, and corners with 6 Ca and 6 Pd (Pd–P–Pd 80 to 141°).", "Learned potentials relaxed some other structures of this formula and put them higher, and DFT didn't calculate them. The nearest are in space groups Pnma and P2_1/c, and are estimated to lie about 60 and 135 meV per atom higher.", "The relaxed crystal is itself among the listed phases, one built by analogy with a form of CaPtP.", "No lower state came from starting with parallel spins.", "Any gap is under 0.05 eV, as the valence and conduction bands touch or nearly do.", "Its bands, in r²SCAN, touch or overlap only slightly, and that functional can close a real gap."]}, "run_times": {"relaxation_and_ground_state": ["The learned potential PET-MAD, first guess at the structure, which DFT may not use (12 atoms): 11 s on 4 vCPUs (AMD EPYC).", "r²SCAN single point, 5 runs (12 atoms): from 14 s (144 k-points, light settings) to 37 s (360 k-points) on 4 vCPUs (AMD EPYC), summing to 2.2 min.", "r²SCAN relaxation (12 atoms, 168 k-points, 6 steps): 13 s on 16 vCPUs (AMD EPYC).", "r²SCAN single point with band energies, 2 runs (12 atoms, 200 k-points): 30 s (bands at 168 k-points) and 39 s (bands at 542 k-points) on 16 vCPUs (AMD EPYC).", "r²SCAN single point with band energies (12 atoms, 200 k-points, bands at 14 k-points): 31 s on 4 vCPUs (AMD EPYC).", "Together these used 34 vCPU-minutes."]}}